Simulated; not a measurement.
{"formula": "Tl2AcSbS4", "space_group": "Imma", "property": "electric field gradients and quadrupole couplings", "method": {"name": "r²SCAN+rVV10", "program": "dft", "known_error": "In our tests on 74 crystals, 83 quadrupole couplings of various elements lay typically 10% from the measured ones, and within 25% four times in five, though small ones can be far off."}, "notes": ["The gradients are for atoms at rest. Vzz is the tensor's principal value of largest size. A coupling is the size of eQVzz/h, for the isotope's tabulated quadrupole moment Q (Stone, IAEA, INDC(NDS)-0833, 2021). A site's number counts its element's sites in the structure's order.", "Spin–orbit coupling is left out, which can move the gradients at and beside Tl and Sb. In our tests it moved some heavy elements' by next to nothing, and Bi's in Bi₂Se₃ by over half.", "We haven't compared a gradient at Tl1, Tl2 and Ac with measurement, so the known error doesn't cover it.", "The remaining notes are on the crystal's structure and ground state.", "Without spin–orbit coupling, a narrow gap in r²SCAN+rVV10 of a compound of Sb, Te, Hg or Tl can be too wide as well as too narrow.", "With spin–orbit coupling a gap in r²SCAN+rVV10 is usually too narrow, so it needn't be nearer the real one than the gap without."], "caution": "Some of these results are doubtful; see the notes after them.", "values": {"sites": {"Tl1": {"Vzz_1e21_V_per_m2": 4.44, "asymmetry": 0.75}, "Tl2": {"Vzz_1e21_V_per_m2": 5.43, "asymmetry": 0.21}, "Ac": {"Vzz_1e21_V_per_m2": -28.1, "asymmetry": 0.29}, "Sb": {"Vzz_1e21_V_per_m2": -2.34, "asymmetry": 0.9, "Vzz_axis": "at 40° to its shortest bond (to S)", "isotope": "121Sb", "quadrupole_coupling_size_MHz": 30.8, "highest_NQR_line_MHz": 8.27}, "S1": {"Vzz_1e21_V_per_m2": -8.82, "asymmetry": 0.23, "isotope": "33S", "quadrupole_coupling_size_MHz": 14.8, "highest_NQR_line_MHz": 7.47}, "S2": {"Vzz_1e21_V_per_m2": 8.55, "asymmetry": 0.08, "isotope": "33S", "quadrupole_coupling_size_MHz": 14.3, "highest_NQR_line_MHz": 7.18}}}, "structure": {"cell": {"a": 8.332, "b": 8.853, "c": 12.127}, "sites": [["Tl", "4a", 0, 0, 0], ["Tl", "4c", 0.25, 0.25, 0.25], ["Ac", "4b", 0, 0, 0.5], ["Sb", "4d", 0.25, 0.25, 0.75], ["S", "8h", 0, 0.0355, 0.7435], ["S", "8i", 0.2345, 0.25, 0.52]], "relaxed_in": "r²SCAN+rVV10", "starting_structure": "a calculated one from the Alexandria database"}, "ground_state": {"method": "r²SCAN+rVV10", "program": "dft", "energy_above_hull_meV_per_atom": 77, "magnetic_order": "none"}, "notes_on_the_results": {"notes": ["By Löwdin's projections, Sb's p orbital along the axis of Vzz holds 0.75 electrons, and the two across it 0.73 each on average. These counts move charge from anions to cations, so they compare only between sites with like neighbours, and to about 0.03 electron. In our tests an imbalance of under 0.2 electron followed the gradient poorly.", "Where the asymmetry is near 1, Vzz's sign and axis say little."]}, "run_times": {"this_property": ["r²SCAN+rVV10 single point with electric field gradients (16 atoms, 108 k-points): 30 s on 16 vCPUs (Intel Xeon).", "r²SCAN+rVV10 single point (16 atoms, 108 k-points): 24 s on 16 vCPUs (Intel Xeon).", "Together these used 14 vCPU-minutes."]}}